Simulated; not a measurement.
{"formula": "Zr2Cu2In", "space_group": "Cmmm", "property": "plasma frequency and Fermi velocity", "method": {"name": "r²SCAN", "program": "The DFT code and BoltzTraP2 26.3.1", "known_error": "In our tests on 28 metals, its plasma frequencies missed the measured ones by 13% in the median and were mostly too high, most of all in the magnets Fe and FeSn, at 1.7 and 2.6 times the measured."}, "notes": ["BoltzTraP2 interpolated the bands from 504 irreducible k-points. The sums over the Fermi surface are at 300 K, without spin–orbit coupling. The plasma frequency is Drude's, unscreened. All electrons are taken to have one mean free path λ, which isn't calculated. Correlations that make electrons heavier are left out.", "These are the figures of the magnetic order that is given, and can change much with that order."], "caution": "The crystal's structure or ground state is in some doubt; see the notes after the results.", "structure": {"cell": {"a": 4.126, "b": 13.363, "c": 3.288}, "sites": [["Zr", "4i", 0, 0.1337, 0], ["Cu", "4j", 0, 0.3004, 0.5], ["In", "2c", 0.5, 0, 0.5]], "relaxed_in": "r²SCAN", "starting_structure": "a calculated one, made by putting other elements into a structure from the Materials Project or the Crystallography Open Database and relaxing it with the learned potential PET-OMat"}, "values": {"plasma_frequency_eV": 3.13, "rms_fermi_velocity_1e5_m_per_s": 3.59, "resistivity_times_mean_free_path_1e-16_ohm_m2": 19.6, "lowest_plasma_frequency_eV": 2.2, "highest_plasma_frequency_eV": 3.9, "resistivity_times_mean_free_path_along_best_axis_1e-16_ohm_m2": 12.3, "resistivity_times_mean_free_path_along_worst_axis_1e-16_ohm_m2": 36.6}, "ground_state": {"method": "r²SCAN", "program": "dft", "energy_above_hull_meV_per_atom": 46, "magnetic_order": "antiferromagnetic"}, "notes_on_the_results": {"notes": ["The plasma frequency is 3.90 eV along c, 3.05 along a and 2.20 along b, with a root mean square of 3.13. On their own k-mesh, these sums have 0.53 states per eV and atom at the Fermi level.", "The resistivity times λ is 12.3 × 10⁻¹⁶ Ω m² along c, 22.5 along a and 36.6 along b, with a harmonic mean of 19.6.", "The remaining notes are on the crystal's structure and ground state.", "The crystal lies 46 meV per atom above another structure of this formula, one from OQMD in space group P4_2/mnm.", "DFT often gives a metal weak moments that the real one lacks, so this one's may not be real."]}, "run_times": {"this_property": ["r²SCAN single point with band energies, 5 runs (10 atoms, 480 k-points, spin-polarised): from 23 s (bands at 88 k-points) to 47 s (bands at 320 k-points) on 16 vCPUs (AMD EPYC), summing to 2.9 min.", "BoltzTraP2, band interpolation and Boltzmann transport, 3 runs (10 atoms): from 4 s (16 bands, 88 irreducible k-points) to 8 s (18 bands, 504 irreducible k-points) on 4 vCPUs (AMD EPYC), summing to 17 s.", "Together these used 48 vCPU-minutes."]}}